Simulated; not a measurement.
{"conductor": "Pt2Al3 (space group P-3m1)", "space_group": "P-3m1 (164)", "shape": "a free-standing wire along [0001]", "atoms_in_the_bare_cut's_repeat": "Al3Pt2", "nominal_diameter_nm_at_r²SCAN's_lattice": 0.44, "series": ["The wires of Pt2Al3 (space group P-3m1) along [0001]"], "about": "The ballistic conductance counts the channels that are open along the current, with the atoms at rest. It's the most that this perfect periodic structure could pass, with ideal contacts, and isn't a resistivity: a real line conducts far less once it's longer than a mean free path, and roughness can scatter its surface's states most.", "method": "Plane-wave PAW DFT in VASP, in r²SCAN, PBEsol, RPBE and PBEsol+SOC, at 450 eV, with the datasets Al and Pt, about 11 Å of vacuum and no dipole correction. The structure is r²SCAN's, and in PBEsol and RPBE it's scaled evenly to that method's own bulk volume, without being relaxed again. PBEsol+SOC adds spin–orbit coupling to PBEsol's converged potential, without further self-consistency. The self-consistent run, which gives the work function, has a Gaussian smearing of 0.06 eV, and k-points that span 60 Å or more. In its fixed potential we took the bands and their slopes at 49 k-points in r²SCAN, on a mesh that is 10 times as fine near the Fermi level. Our own script then continued each level linearly across its cell of that mesh, found the chemical potential at 300 K, and averaged the number of open channels over the electrons' energies. The bulk's values are calculated likewise, along the same direction. The nominal diameter and cross-section are those of a cylinder that holds the conductor's atoms at the bulk's mean volume for an atom. The excess energy is at 0 K, over as much of the bulk crystal as its atoms make. 1 fΩ m² is 10⁻¹⁵ Ω m², and one quantum is 77.5 µS.", "structure_found_by": "Of the round cuts of about this diameter through the crystal, we took the one that breaks the fewest bonds for its girth and keeps near the formula, by a count of bonds and not by DFT. It keeps r²SCAN's bulk lattice along its axis, in the shortest repeat. PBEsol relaxed all its atoms, both as cut and from a shaken start with no symmetry. The shaken one ended no lower, to within 4 meV, so r²SCAN then relaxed the other. Longer repeats and other packings weren't searched, so it needn't be the lowest form, and a real wire might reconstruct or break up. r²SCAN's relaxation has 0.1 eV of smearing, and k-points that span 80 Å or more. With those it also tried a start with parallel moments and one with mixed signs. No moment of 0.1 μB stayed that lowers the cell by 3 meV, so the final runs start with no spin. r²SCAN was also searched again with its final run's settings, from parallel and mixed moments, and the lowest settled state is taken if it's over 3 meV lower, in that method alone and with no further relaxation.", "tests": "Our sums gave free electrons' exact conductance within 1% in one, two and three dimensions, but they can miscount at a node or a small gap, usually upwards, unless the mesh there is very fine. Several metals' bulk conductances are within about 1% of those that a second code, our DFT code, gave by another method, and CoSi's and CuAl2's within 3%. A finer mesh moved most tested bulks' by at most about 1%. In six wires, of Cu, Ru, Mo, NiAl, CoSi and NbAs, a cutoff of 600 eV, 5 Å more vacuum or denser k-points in the self-consistent run moved r²SCAN's conductance by at most 1.3%, its excess energy by 0.2% and its work function by 0.09 eV (2%). Two other settings matter more. ", "lab_check": "The conductance hasn't been checked against measurements. The work functions missed our check, on 24 clean faces of ten elements, in films of 1.5 nm or more, against Derry, Kern and Worth's recommended values (as arXiv:1902.07811 quotes them). On average r²SCAN's were 0.28 eV (5.9%) off, PBEsol's 0.20 eV (4.2%) and RPBE's 0.41 eV (8.7%), mostly too low, where our mark was 5%. Their changes between faces were 38 to 43% off, against a mark of 35%, though about 89% had the right sign.", "doubts": ["Some of these results are doubtful; see the notes after them."], "results": {"r²SCAN": {"ballistic_conductance_along": {"[0001]": {"in_quanta_of_2e2_over_h": 1.01, "per_area_of_the_cross_section_per_fOhm_m2": 0.508, "the_bulk's_per_fOhm_m2": 0.32, "over_the_bulk's": 1.58, "quanta_with_the_chemical_potential_shifted_by_eV": {"-0.2": 1.92, "-0.1": 1.19, "+0.1": 1.01, "+0.2": 1.36}, "conductivity_over_the_bulk's_if_all_states_had_one_lifetime": 1.78}}, "density_of_states_at_the_chemical_potential_per_eV_and_atom_of_the_conductor": 0.152, "the_bulk's_density_of_states": 0.167, "work_function_eV": 4.4, "excess_energy_eV_per_atom": 1.587, "excess_energy_per_nominal_surface_J_m2": 1.76}, "PBEsol": {"lengths_scaled_by": 0.9989, "ballistic_conductance_along": {"[0001]": {"in_quanta_of_2e2_over_h": 1.02, "per_area_of_the_cross_section_per_fOhm_m2": 0.518, "the_bulk's_per_fOhm_m2": 0.33, "over_the_bulk's": 1.57, "quanta_with_the_chemical_potential_shifted_by_eV": {"-0.2": 1.98, "-0.1": 1.53, "+0.1": 1.03, "+0.2": 1.6}, "conductivity_over_the_bulk's_if_all_states_had_one_lifetime": 1.77}}, "density_of_states_at_the_chemical_potential_per_eV_and_atom_of_the_conductor": 0.161, "the_bulk's_density_of_states": 0.176, "work_function_eV": 4.38, "excess_energy_eV_per_atom": 1.625, "excess_energy_per_nominal_surface_J_m2": 1.81}, "RPBE": {"lengths_scaled_by": 1.0132, "ballistic_conductance_along": {"[0001]": {"in_quanta_of_2e2_over_h": 1.11, "per_area_of_the_cross_section_per_fOhm_m2": 0.544, "the_bulk's_per_fOhm_m2": 0.323, "over_the_bulk's": 1.68, "quanta_with_the_chemical_potential_shifted_by_eV": {"-0.2": 1.97, "-0.1": 1.85, "+0.1": 1.03, "+0.2": 1.58}, "conductivity_over_the_bulk's_if_all_states_had_one_lifetime": 1.87}}, "density_of_states_at_the_chemical_potential_per_eV_and_atom_of_the_conductor": 0.191, "the_bulk's_density_of_states": 0.181, "work_function_eV": 4.29, "excess_energy_eV_per_atom": 1.264, "excess_energy_per_nominal_surface_J_m2": 1.37}, "PBEsol+SOC": {"lengths_scaled_by": 0.9989, "ballistic_conductance_along": {"[0001]": {"in_quanta_of_2e2_over_h": 1.0, "per_area_of_the_cross_section_per_fOhm_m2": 0.507, "the_bulk's_per_fOhm_m2": 0.304, "over_the_bulk's": 1.66, "quanta_with_the_chemical_potential_shifted_by_eV": {"-0.2": 1.69, "-0.1": 1.04, "+0.1": 1.01, "+0.2": 1.21}, "conductivity_over_the_bulk's_if_all_states_had_one_lifetime": 1.96}}, "density_of_states_at_the_chemical_potential_per_eV_and_atom_of_the_conductor": 0.165, "the_bulk's_density_of_states": 0.178}}, "agreement_on_the_conductance_per_area": {"[0001]": {"range_across_methods_as_percent_of_their_mean": 7, "it_is": "above the bulk's in every method"}}, "inside_the_wire": {"about": "In r²SCAN. The shares of the conductance along [0001] weigh each state by its projections on the atoms' spheres, which favour d orbitals.", "a_bond_joins_atoms_of_the_ideal_cut_within_A": 3.09, "percent_of_the_bulk's_bonds_lost": 57, "mean_change_in_a_bond's_length_percent": -3.4, "widest_distance_across_between_nuclei_A": 2.4, "percent_of_atoms_that_lost_a_bond": 100, "percent_of_the_conductance_on_those": 100}, "structure_in_r²SCAN": {"repeat_A": [[5.1892, 0.0, 0.0]], "currents'_directions": {"[0001]": [1.0, 0.0, 0.0]}, "atoms_A": [["Al", 0.0, 4.364, 4.911], ["Al", 3.545, 2.445, 6.116], ["Pt", 0.995, 2.399, 5.877], ["Al", 1.644, 4.281, 7.176], ["Pt", 4.194, 4.511, 7.097]]}, "notes_on_the_results": {"doubts": ["In RPBE the conductance changes by over half within 0.1 eV of the chemical potential, so a small error in the levels would move it much."]}, "run_times": ["r²SCAN relaxation of a bulk crystal, in VASP, 2 runs (5 atoms): 61 to 203 s each on 16 vCPUs (AMD EPYC, Intel Xeon).", "r²SCAN bands of a bulk crystal, in VASP (5 atoms): 246 s on 32 vCPUs (AMD EPYC).", "PBEsol relaxation of a bulk crystal, in VASP, 2 runs (5 atoms): 23 to 69 s each on 16 vCPUs (AMD EPYC).", "PBEsol bands of a bulk crystal, in VASP (5 atoms): 150 s on 32 vCPUs (Intel Xeon).", "RPBE relaxation of a bulk crystal, in VASP, 2 runs (5 atoms): 21 to 86 s each on 16 vCPUs (AMD EPYC).", "RPBE bands of a bulk crystal, in VASP (5 atoms): 104 s on 32 vCPUs (AMD EPYC).", "PBEsol bands with spin–orbit coupling of a bulk crystal, in VASP (5 atoms): 819 s on 32 vCPUs (AMD EPYC).", "PBEsol relaxation of a wire, in VASP, 2 runs (5 atoms): 56 to 68 s each on 16 vCPUs (AMD EPYC).", "r²SCAN relaxation of a wire, in VASP (5 atoms): 197 s on 16 vCPUs (Intel Xeon).", "r²SCAN single point of a wire, in VASP, 4 runs (5 atoms): 106 to 172 s each on 16 vCPUs (AMD EPYC).", "r²SCAN bands of a wire, in VASP (5 atoms): 348 s on 16 vCPUs (AMD EPYC).", "r²SCAN single point of a bulk crystal, in VASP (5 atoms): 96 s on 16 vCPUs (Intel Xeon).", "PBEsol bands of a wire, in VASP (5 atoms): 169 s on 16 vCPUs (Intel Xeon).", "PBEsol single point of a bulk crystal, in VASP (5 atoms): 123 s on 16 vCPUs (AMD EPYC).", "RPBE bands of a wire, in VASP (5 atoms): 169 s on 16 vCPUs (AMD EPYC).", "RPBE single point of a bulk crystal, in VASP (5 atoms): 59 s on 16 vCPUs (AMD EPYC).", "PBEsol bands with spin–orbit coupling of a wire, in VASP (5 atoms): 530 s on 16 vCPUs (AMD EPYC)."]}